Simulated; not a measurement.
{"film": "amorphous In–Zn oxide (In:Zn = 1:5)", "defect": "an oxygen vacancy", "series": "Oxygen vacancies in amorphous In–Zn oxide (In:Zn = 1:5), from site to site", "method": "Plane-wave PAW DFT in our DFT code, at the one k-point (¼, ¼, ¼) and at the film's own fixed lattice. r²SCAN found the structures, with the middle of a smooth cutoff at 330 eV in the searches and then at 540 eV. HSE06, DD-PBE0 and HISS are single points at those structures, at 510 eV. DD-PBE0 has 1/ε∞ = 0.253 of exact exchange, by the film's calculated ε∞, and HISS is a double range-separated hybrid. An even number of electrons was relaxed without spin, and then tested for a lower magnetic state in r²SCAN, but in the hybrids only at saddles with a narrow gap. \"HSE06, relaxed\" is no single point, but has each structure converged again in HSE06. At each charge DFT relaxed starting structures about the site, and for a full shell that stayed there a learned potential proposed more. The lowest form at the site was taken, which needn't be the lowest in the cell. Where hops were searched, it then settled, step by step, into any lower minimum that it reaches with its electrons kept, either over less than 0.2 eV or, if that minimum is no hop away, by a way no higher than its lowest hop. Values are for the settled form unless they say otherwise. A vacancy lies at that O site of the perfect film which is left over when all O are matched to those by the least movement, so it can move while trapped electrons stay on some of the same metals. An ionised one often settles at another site, and its main level then includes that move. Annealing, which wasn't done, would let an ionised one find lower sites and the glass close up further about it, and so raise its levels. A formation energy has the Fermi level at the conduction edge, counts O from ½O₂ and H from ½H₂ at rest, and has Kumagai and Oba's correction for a charge's images. A level (q/q′) is the Fermi level at which those charges tie. Levels are counted from the same method's conduction edge in the perfect cell, with its atoms at rest, so a negative one is in the gap and a positive one in the band. That edge is at Γ, from a 2×2×2 mesh. Electrons that spread over more than a quarter of the atoms are the band's, and give no value. Atoms' shares and charges, lengths and harmonic wavenumbers are r²SCAN's. A free energy adds the ideal gas and three modes for each atom that comes or goes, and no other change in the film's vibrations or edges. To see whether the glass itself had relaxed, each full shell's form was undone, with any missing O put back in the best of up to 25 holes. A form one hop away wasn't, and may include such a gain. It's the end of one of the lowest few hops, and others may end lower. In, Ga and Zn count as bonded to O within 2.65, 2.35 and 2.5 Å, and to H within 2.45, 2.2 and 2.25. A bond to O is broken or made if it passes that by 0.15 Å on both sides. Coordinates are in Å from the O, the vacant site, the H or the middle of two H.", "film's_making": "The film is modelled by 6 cubic, periodic and stoichiometric cells of 150 atoms, with no surface and no hydrogen of their own. A learned potential cooled each from a melt, at 30 K/ps from 1,900 to 700 K, at no pressure. Most compositions were cooled more slowly, but those like this one then tend to crystallise. 2 more of this film's cells were dropped for beginning to crystallise. r²SCAN relaxed the cells to zero pressure, though a cube keeps a shear stress of about 1 GPa, and aged them: it put a vacancy (neutral, and +2) or a proton at each O, or a hydride beside each metal atom, relaxed, undid that and relaxed again, and kept any form that was over 0.04 eV lower with no O–O or metal–metal bond. A wider search can still find lower ones. A sputtered or ALD film isn't made so, and its structure may differ.", "known_errors": "At 34 sites r²SCAN's search was repeated with twice the effort and another seed. Of their 60 forms, 49 kept their energy within 0.05 eV. Seven came out lower, by up to 0.4 eV (about 30% of r²SCAN's gap), and four higher, by up to 0.75. Forms in five compositions were relaxed again in cells eight times as large, in r²SCAN at the lower cutoff and with no new search. Some bare vacancies then gave their electrons to the band, and fell by 0.4 to 1.5 eV (30% of r²SCAN's gap or more), so the small cell can hold forms that a film wouldn't. They were all three neutral ones whose filled level lay within 0.3 eV of the conduction edge, three of 13 from there to 0.7, and seven of nine at +1 within 0.6, but none of 13 deeper forms. With electrons kept at the defect, 39 levels moved by 0.05 eV (root mean square; 4% of that gap), and 81 formation energies by 0.06, but 20 others, in which more than five atoms move over 0.5 Å, by 0.18 (15%). At the same structures, 16 r²SCAN levels differed in VASP by 0.04 eV, and 40 formation energies by 0.07 (root mean squares; 3 and 5% of the gap). From each method's conduction edge, 29 levels lay on average 0.57 eV higher in r²SCAN than in the RPA with G₀W₀'s edge, and 0.40 higher in HSE06 (19 and 14% of G₀W₀'s gap). DD-PBE0's and HISS's differed from the RPA's by 2 and 5% of it (root mean squares), though their gaps are 17% wider. Where the ionised vacancy barely stays at its site, how far it settles depends on the search. ", "lab_check": "We found no measured thermodynamic level or formation energy of this defect in an amorphous film, so those and their trends with composition are unchecked. In crystalline ZnO, each method makes the vacancy deep, with no stable +1 charge, as is observed. Its filled level's depth there was 32% (1.0 eV) less than its absorption peak's energy in HSE06, which misses our bar of 0.8 eV, and 9 to 11% less in DD-PBE0 and HISS. With no bar set, 53 neutral vacancies' filled levels in amorphous InGaZnO₄ were compared with the mean optical depths of states in two sorts of transistor, which were put down to vacancies only by comparison with DFT. On average HSE06's were 17 and 31% too shallow, DD-PBE0's 36 and 13% too deep, and HISS's within 15%. HSE06's gap of amorphous InGaZnO₄ is 21% under measured ones, and DD-PBE0's and HISS's are 8 to 9% over.", "cell": {"atoms": "In12 Zn60 O78", "side_Å": 12.24, "film's_density_g/cm³": 5.92}, "site": "cell 3, site 145 (InZn3), an O that was chosen at random, apart from its cell's others", "that_O_in_the_perfect_film": {"its_metals_(and_how_many_O_each_has)": "Zn at 2.02 Å (4 O), Zn at 2.04 Å (4 O), Zn at 2.05 Å (4 O), In at 2.30 Å (6 O)", "Bader_charge_e": -1.27, "electron's_potential_energy_over_the_mean_at_O_eV": -0.16, "atoms_within_3.5_Å_xyz": "O 0.00 0.00 0.00; Zn 0.41 0.91 1.76; Zn 1.24 -1.58 0.32; Zn -1.44 -1.45 0.14; In 0.00 0.95 -2.09; O -0.16 -2.95 -0.22; O 0.99 2.75 0.98; O -1.43 -1.75 2.17; O 0.19 -1.19 -2.90; O 2.66 -1.45 -0.95; Zn -2.87 1.21 -0.69; O -2.09 0.84 -2.35; O -1.08 1.40 2.85"}, "cell's_gap_eV": {"r²SCAN": 0.87, "HSE06": 1.99, "DD-PBE0": 2.71, "HISS": 2.87, "HSE06, relaxed": 2.01}, "calculated_static_permittivity_in_the_correction": 12.1, "charges": [{"charge": "+2", "starting_structures": "26, of which 7 went to another place or bonding", "has_settled_at_another_O_site": {"its_metals_(and_how_many_O_each_has)": "Zn at 1.84 Å (4 O), Zn at 1.98 Å (4 O), Zn at 2.05 Å (5 O), In at 2.16 Å (6 O)", "Bader_charge_e": -1.29, "electron's_potential_energy_over_the_mean_at_O_eV": 0.56}, "from_the_chosen_site_Å": 4.75, "film's_change": {"furthest_move": "O by 2.79 Å", "move_over_0.5_Å": "3 O and 6 Zn", "bonds_broken": "1 In–O and 6 Zn–O", "bonds_made": "2 In–O and 6 Zn–O"}, "atoms_within_3.5_Å_xyz": "Zn -1.75 1.28 0.38; In 1.14 -1.04 -1.68; Zn 0.11 -1.51 1.75; O 1.48 -1.95 0.31; O 2.18 0.64 -0.99; O 0.97 0.14 2.31; Zn 2.20 0.80 0.93; O -0.80 -1.96 -1.74; O -2.92 0.15 -0.54; O -0.86 2.83 -0.37; O -1.74 -2.07 1.34; O -1.48 1.96 2.18; Zn 0.41 2.05 2.55; Zn -1.47 -3.12 -0.30; In -2.35 -0.67 -2.45", "formation_energy_eV": {"r²SCAN": 1.96, "HSE06": 2.21, "DD-PBE0": 2.85, "HISS": 3.29, "HSE06, relaxed": 2.24}, "of_which_the_images'_correction_in_r²SCAN_eV": 0.44, "formation_energy_at_the_chosen_site,_before_it_settles_eV": {"r²SCAN": 3.32, "HSE06": 3.54, "DD-PBE0": 4.18, "HISS": 4.49, "HSE06, relaxed": 3.56}}, {"charge": "+1", "starting_structures": "5, of which 5 gave electrons to the conduction band", "no_form": "r²SCAN found none here, and the hybrids weren't tried."}, {"charge": "0", "starting_structures": "39, of which 5 gave electrons to the conduction band", "trapped_electrons": {"of_the_highest_filled_level": "Zn with 3 O has 18% (and gains 0.62 e), Zn with 3 O has 13% (and gains 0.37 e)", "closest_of_those_metals": "Zn–Zn at 2.44 Å, against 2.99 in the perfect film"}, "film's_change": {"furthest_move": "Zn by 0.85 Å", "move_over_0.5_Å": "2 Zn", "bonds_broken": "1 Zn–O", "bonds_made": "1 Zn–O"}, "atoms_within_3.5_Å_xyz": "Zn 1.07 -1.04 0.32; Zn 0.46 0.81 1.78; Zn -1.58 -1.76 0.23; In 0.01 1.03 -2.31; O -0.08 -2.91 -0.19; O 2.54 -1.28 -0.91; O 0.96 2.71 0.95; O 0.16 -1.16 -2.91; Zn -2.82 1.21 -0.70; O -1.43 -1.81 2.20; O -2.07 0.84 -2.38; O -1.03 1.37 2.83; O 2.08 -2.33 1.55; Zn 2.81 1.81 0.99", "trapped_electrons'_Kohn–Sham_level_eV": {"r²SCAN": -0.44, "HSE06": -1.03, "DD-PBE0": -1.7, "HISS": -1.51, "HSE06, relaxed": -1.04}, "formation_energy_eV": {"r²SCAN": 3.9, "HSE06": 3.72, "DD-PBE0": 3.75, "HISS": 4.16, "HSE06, relaxed": 3.71}}], "level_(+2/0)_from_the_conduction_edge_eV": {"r²SCAN": 0.97, "HSE06": 0.76, "DD-PBE0": 0.45, "HISS": 0.44, "HSE06, relaxed": 0.74}, "stable_charge_at_the_conduction_edge,_before_any_hop": {"r²SCAN": "+2", "HSE06": "+2", "DD-PBE0": "+2", "HISS": "+2", "HSE06, relaxed": "+2"}, "those_methods_agree_on_it": true, "levels_with_every_charge_at_the_chosen_site_eV": {"(+2/0)": {"r²SCAN": 0.29, "HSE06": 0.09, "DD-PBE0": -0.22, "HISS": -0.16, "HSE06, relaxed": 0.08}}, "notes": ["At charge +2, it settled further once its search was pooled with another in this cell."], "note_on_the_runs": "A run of rough relaxations has up to four, with the time of all and the steps of the longest.", "run_times": ["rough r²SCAN relaxations of a search, in our DFT code, 46 runs (149 to 150 atoms): 36 to 1,412 s each on 4 vCPUs (AMD EPYC, AMD EPYC 9755, Intel Xeon).", "relaxations with a learned potential, and not DFT, 2 runs (149 atoms): 5 s each on one shared H100.", "r²SCAN relaxation and single point, in our DFT code, 5 runs (149 to 150 atoms): 181 to 344 s each on 8 vCPUs (AMD EPYC 9755, Intel Xeon).", "single points in HSE06, DD-PBE0, HISS, with the search for lower states, in our DFT code, 4 runs (149 to 150 atoms): 37 to 60 s each on one H100.", "HSE06 relaxation and single point, in our DFT code, 4 runs (149 to 150 atoms): 19 to 26 s each on one H100.", "the molecule O₂ in each method, in our DFT code (2 atoms): 44 s on one H200.", "r²SCAN force constants by finite differences, in our DFT code (150 atoms): 325 s on 8 vCPUs (Intel Xeon).", "single points in r²SCAN, HSE06, DD-PBE0, HISS, with the search for lower states, in our DFT code (150 atoms): 119 s on one H100.", "single points in HSE06, with the search for lower states, in our DFT code (150 atoms): 34 s on one H100."]}